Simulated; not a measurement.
{"formula": "La12ZrIn3", "space_group": "P4/mmm", "property": "relaxed structure and formation energy", "method": {"name": "r²SCAN", "program": "dft", "known_error": "On alloys and other crystals with few anions or none in our tests, it missed measured formation enthalpies by 0.05 eV per atom and volumes by 1.5% on average. Its competing phases and elements may have used any of our builds. Put on one zero, their energies agreed within 0.13 meV per atom in nine of ten, but about one magnetic run in fifty ended in another state."}, "notes": ["A learned potential took the relaxation's first steps, and DFT finished it. No distortion of lower symmetry was looked for, except any that an order of spins or orbitals brings, so the crystal may be unstable against one.", "The hull is built from a list of measured and predicted phases of these elements, in the same method. Most of those were relaxed by a learned potential and then loosely by DFT, which in a few left the potential's cell as it was.", "In our tests the cohesive energies of 22 transition metals missed by 0.4 eV per atom on average, and a compound carries its elements' errors in proportion.", "The states at the Fermi level are averaged over about 0.1 eV.", "A label such as La1 counts that element's sites, in the structure's order.", "Our list of phases has no other structure of this formula, so none was compared."], "caution": "Some of these results are doubtful; see the notes after them.", "structure": {"cell": {"a": 5.066, "c": 20.438}, "sites": [["La", "1a", 0, 0, 0], ["La", "1b", 0, 0, 0.5], ["La", "2g", 0, 0, 0.2511], ["La", "4i", 0, 0.5, 0.1229], ["La", "4i", 0, 0.5, 0.375], ["Zr", "1c", 0.5, 0.5, 0], ["In", "1d", 0.5, 0.5, 0.5], ["In", "2h", 0.5, 0.5, 0.2519]], "relaxed_in": "r²SCAN", "before_relaxation": {"source": "a calculated one from the Alexandria database", "space_group": "P4/mmm", "cell": {"a": 5.054, "c": 20.368}, "sites": [["La", "1a", 0, 0, 0], ["La", "1b", 0, 0, 0.5], ["La", "2g", 0, 0, 0.2511], ["La", "4i", 0, 0.5, 0.1227], ["La", "4i", 0, 0.5, 0.3748], ["Zr", "1c", 0.5, 0.5, 0], ["In", "1d", 0.5, 0.5, 0.5], ["In", "2h", 0.5, 0.5, 0.2513]]}}, "values": {"formation_energy_eV_per_atom": -0.242, "energy_above_hull_meV_per_atom": 52, "cohesive_energy_eV_per_atom": 4.0, "band_gap_eV": 0.0, "states_at_fermi_level_per_eV_per_atom": 1.21, "unenhanced_sommerfeld_coefficient_mJ_per_K2_per_mol_of_atoms": 2.84, "density_g_per_cm3": 6.65, "volume_Å3_per_atom": 32.79, "magnetic_order": "ferrimagnetic", "kind_of_order_is_decided_in_this_method": false, "net_moment_μB_per_formula_unit": 0.38, "dimensions_of_bonding": 3, "is_polar": false, "nearest_neighbours_Å": {"La–In": 3.57, "La–La": 3.57, "La–Zr": 3.57}, "neighbours": {"La1": "8 La at 3.57 Å and 4 Zr at 3.58 Å [cuboctahedron]", "La2 and La3": "4 In at 3.58 Å and 8 La at 3.58 to 3.64 Å [cuboctahedron]", "La4": "8 La (2 at 3.57, 4 at 3.58 and 2 at 3.64 Å), 2 Zr at 3.57 Å and 2 In at 3.66 Å [cuboctahedron]", "La5": "4 In (2 at 3.57 and 2 at 3.60 Å) and 8 La (6 at 3.58 and 2 at 3.60 Å) [cuboctahedron]", "Zr": "12 La (8 at 3.57 and 4 at 3.58 Å) [cuboctahedron]", "In1 and In2": "12 La at 3.57 to 3.66 Å [cuboctahedron]"}, "lowest_mixture_of_other_formulas": [{"formula": "La3In", "space_group": "P6_3/mmc", "share_of_atoms": 0.75, "formation_energy_eV_per_atom": -0.392, "structure_is_by_analogy": true}, {"formula": "La", "share_of_atoms": 0.188}, {"formula": "Zr", "share_of_atoms": 0.062}], "energy_above_that_mixture_meV_per_atom": 52}, "notes_on_the_results": {"notes": ["The formation energy is relative to double hcp La, ω-Zr (lower in r²SCAN than its usual form) and tetragonal In.", "The La₃In in the mixture lies 6 meV per atom below a measured form, which is in space group Pm-3m (COD 1538828).", "The magnetic order is undecided, since the lowest states are too close to rank with confidence. DFT often gives a metal weak moments that the real one lacks, so this one's may not be real."]}, "run_times": {"relaxation_and_ground_state": ["The learned potential PET-MAD, first guess at the structure, which DFT may not use (16 atoms): 17 s on 4 vCPUs (Intel Xeon).", "r²SCAN single point, 9 runs (16 atoms): from 20 s (64 k-points, light settings) to 8.8 min (64 k-points, spin-polarised, light settings) on 4 vCPUs (Intel Xeon), summing to 25 min.", "r²SCAN single point, 14 runs: from 16 s (16 atoms, 400 k-points) to 4.1 min (16 atoms, 400 k-points, spin-polarised) on 16 vCPUs, summing to 15 min.", "r²SCAN relaxation, 2 runs (16 atoms, 72 k-points, spin-polarised, 5 steps): 59 s to 2.4 min each on 16 vCPUs.", "r²SCAN single point with band energies (16 atoms, 400 k-points, bands at 62 k-points, spin-polarised): 7.9 min on 16 vCPUs (Intel Xeon).", "Together these used 8.8 vCPU-hours."]}}